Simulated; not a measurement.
{"formula": "TlAg2CaCl8", "space_group": "P2/m", "property": "electric field gradients and quadrupole couplings", "method": {"name": "r²SCAN+rVV10", "program": "dft", "known_error": "In our tests on 74 crystals, none a known magnet or with a U, 83 quadrupole couplings lay typically 10% from the measured ones, but small ones can be far off, and in four salts with nearly degenerate d orbitals Fe's Mössbauer splittings were mostly 1.6 to 3 times too large."}, "notes": ["The gradients are for atoms at rest. Vzz is the tensor's principal value of largest size. A coupling is the size of eQVzz/h, for the isotope's tabulated quadrupole moment Q (Stone, IAEA, INDC(NDS)-0833, 2021). A site's number counts its element's sites in the structure's order.", "Spin–orbit coupling is left out, which can move the gradients at and beside Tl. In our tests it moved some heavy elements' by next to nothing, and Bi's in Bi₂Se₃ by over half.", "We haven't compared a gradient at Tl with measurement, so the known error doesn't cover it.", "The gradients are those of the magnetic state, whose order, uneven filling of the orbitals or slight distortion can give a site a gradient or an asymmetry that the structure's symmetry forbids. Where it makes a site's atoms differ, the largest is given. An NQR line leaves out the hyperfine field of that order, which would split it.", "The remaining notes are on the crystal's structure and ground state.", "r²SCAN+rVV10 can choose the wrong magnetic order, or give one to a crystal that really has none."], "caution": "Some of these results are doubtful; see the notes after them.", "structure": {"cell": {"a": 6.106, "b": 7.791, "c": 6.485, "beta": 94.23}, "sites": [["Tl", "1a", 0, 0, 0], ["Ag", "2l", 0.5, 0.2521, 0.5], ["Ca", "1b", 0, 0.5, 0], ["Cl", "2m", 0.2698, 0, 0.3495], ["Cl", "2n", 0.2641, 0.5, 0.3566], ["Cl", "4o", 0.2358, 0.238, 0.8488]], "relaxed_in": "r²SCAN+rVV10", "starting_structure": "a calculated one from the Alexandria database"}, "values": {"sites": {"Tl": {"Vzz_1e21_V_per_m2": 13.7, "asymmetry": 0.16}, "Ag": {"Vzz_1e21_V_per_m2": -3.13, "asymmetry": 0.83}, "Ca": {"Vzz_1e21_V_per_m2": -0.7, "asymmetry": 0.96, "isotope": "43Ca", "quadrupole_coupling_size_MHz": 0.689, "highest_NQR_line_MHz": 0.133}, "Cl1": {"Vzz_1e21_V_per_m2": -15.6, "asymmetry": 0.06, "Vzz_axis": "at 80° to its shortest bond (to Ag)", "isotope": "35Cl", "quadrupole_coupling_size_MHz": 30.9, "highest_NQR_line_MHz": 15.4}, "Cl2": {"Vzz_1e21_V_per_m2": -11.0, "asymmetry": 0.96, "Vzz_axis": "at 85° to its shortest bond (to Ag)", "isotope": "35Cl", "quadrupole_coupling_size_MHz": 21.7, "highest_NQR_line_MHz": 12.4}, "Cl3": {"Vzz_1e21_V_per_m2": 14.4, "asymmetry": 0.47, "Vzz_axis": "towards a neighbouring Tl", "isotope": "35Cl", "quadrupole_coupling_size_MHz": 28.5, "highest_NQR_line_MHz": 14.8}}}, "ground_state": {"method": "r²SCAN+rVV10", "program": "dft", "energy_above_hull_meV_per_atom": 31, "magnetic_order": "antiferromagnetic"}, "notes_on_the_results": {"notes": ["By Löwdin's projections, Cl1's p orbital along the axis of Vzz holds 1.96 electrons, and the two across it 1.73 each on average; Cl2's p orbital along the axis of Vzz holds 1.95 electrons, and the two across it 1.78 each on average; Cl3's p orbital along the axis of Vzz holds 1.66 electrons, and the two across it 1.90 each on average. These counts move charge from anions to cations, so they compare only between sites with like neighbours, and to about 0.03 electron. In our tests such counts followed large changes of a gradient, but not always those of about 10%.", "Where the asymmetry is near 1, Vzz's sign and axis say little.", "The remaining notes are on the crystal's structure and ground state.", "In r²SCAN+rVV10, a gap as narrow as this crystal's is often half the real one, or less."]}, "run_times": {"this_property": ["r²SCAN+rVV10 single point with electric field gradients (24 atoms, 144 k-points, spin-polarised): 88 s on 16 vCPUs (Intel Xeon).", "r²SCAN+rVV10 single point (24 atoms, 144 k-points, spin-polarised): 75 s on 16 vCPUs (Intel Xeon).", "Together these used 43 vCPU-minutes."]}}